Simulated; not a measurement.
{"formula": "Fr2MnF4", "space_group": "I4/mmm", "property": "altermagnetism and spin splitting", "method": {"name": "r²SCAN+U (U = 1.7 eV on Mn)", "program": "dft", "known_error": "Its classing of a given order agreed with a second analysis for all 137 antiferromagnets in our tests, so it is as sure as the calculated order and structure."}, "notes": ["In the calculated order, spins are opposed in all of the Mn–Mn pairs at 4.39 Å and in none at 6.21 Å. The real crystal's pattern can be another.", "The values leave out spin–orbit coupling.", "The remaining notes are on the crystal's structure and ground state.", "Nearly all the compounds of Fr from which the hull is built are copies of like elements' compounds, so a missing competing phase is likelier than usual.", "In our tests on five chlorides and bromides, the gap in r²SCAN with a U was up to 1.5 eV too narrow. We have tested no fluoride, whose gap may be several eV too narrow.", "r²SCAN+U can choose the wrong magnetic order, or give one to a crystal that really has none."], "structure": {"cell": {"a": 4.388, "c": 15.113}, "sites": [["Fr", "4e", 0, 0, 0.3513], ["Mn", "2a", 0, 0, 0], ["F", "4c", 0, 0.5, 0], ["F", "4e", 0, 0, 0.1379]], "relaxed_in": "r²SCAN+U (U = 1.7 eV on Mn)", "starting_structure": "a guess, made by putting other elements into another crystal's structure, with its cell estimated from like compounds, by learned potentials and a fit to DFT's volumes"}, "values": {"is_altermagnet": false, "largest_spin_moment_within_a_sphere_μB": 4.22}, "ground_state": {"method": "r²SCAN+U", "program": "dft", "energy_above_hull_meV_per_atom": 0, "magnetic_order": "antiferromagnetic"}, "notes_on_the_results": {"notes": ["It isn't an altermagnet, since a translation takes one spin's atoms to the other's, which makes the two spins' bands the same at every k-point. None of the orders that were searched is one.", "The remaining notes are on the crystal's structure and ground state.", "Rough estimates put some other structures of this formula higher. They rest partly on a stored DFT result in the DFT code's r²SCAN+U+rVV10, shifted by a fit to the scale of the DFT code's r²SCAN+U, and partly on a structure that a learned potential relaxed, and DFT didn't."]}}